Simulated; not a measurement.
{"formula": "Cs2PdPoO6", "space_group": "P-3m1", "property": "band gap", "method": {"name": "HSE06, without phonons or spin–orbit coupling, but for the values that name the coupling", "program": "dft", "known_error": "We have no test on such crystals, and in our tests on nine compounds of Pd, Pt or Ir without moments, none an oxide, fluoride or chloride, HSE06 missed the measured gap by 0.3 eV on average, either way."}, "notes": ["If this gap lies between the filled and the empty d levels of Pd, excitations within that shell can absorb light far below it.", "The change that spin–orbit coupling makes to the gap is from HSE06 made self-consistent with it.", "The remaining notes are on the crystal's structure and ground state.", "Nearly all the compounds of Po from which the hull is built are copies of like elements' compounds, so a missing competing phase is likelier than usual."], "structure": {"cell": {"a": 6.496, "c": 5.538}, "sites": [["Cs", "2d", "1/3", "2/3", 0.1708], ["Pd", "1a", 0, 0, 0], ["Po", "1b", 0, 0, 0.5], ["O", "6i", 0.1345, 0.8655, 0.7578]], "relaxed_in": "r²SCAN", "starting_structure": "a guess, made by putting other elements into another crystal's structure, with its cell estimated from like compounds, by learned potentials and a fit to DFT's volumes"}, "values": {"band_gap_eV": 3.36, "gap_type": "direct", "valence_top_at": "Γ", "conduction_bottom_at": "Γ", "least_direct_gap_eV": 3.36, "band_gap_with_spin_orbit_eV": 3.36, "least_direct_gap_with_spin_orbit_eV": 3.36}, "ground_state": {"method": "r²SCAN", "program": "dft", "energy_above_hull_meV_per_atom": 3, "band_gap_eV": 2.17, "band_gap_with_spin_orbit_eV": 2.18, "magnetic_order": "none"}, "run_times": {"this_property": ["HSE06 single point, 2 runs (10 atoms): 10 s (3×3×3 k-mesh) and 21 s (48 k-points) on 16 vCPUs (Intel Xeon).", "HSE06+SOC single point (10 atoms, 3×3×3 k-mesh): 1.9 min on 16 vCPUs (Intel Xeon).", "Together these used 39 vCPU-minutes."]}}